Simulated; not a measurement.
{"formula": "C8H7NO2S", "space_group": "P2_1/c", "property": "relaxed structure and formation energy", "method": {"name": "r²SCAN+rVV10", "program": "dft", "known_error": "On molecular and organic crystals with hydrogen in our tests, none with a Hubbard U, it put 14 formation energies 0.1 eV per atom below their measured enthalpies, and made volumes 5% too small, on average. Its competing phases and elements may have used any of our builds. Put on one zero, their energies agreed within 0.13 meV per atom in nine of ten, but about one magnetic run in fifty ended in another state."}, "notes": ["The hull is built from a list of measured and predicted phases of these elements, in the same method. Most of those were relaxed by a learned potential and then loosely by DFT, which in a few left the potential's cell as it was.", "The formation energy leaves out zero-point energy, which matters with so much hydrogen.", "The cohesive energy is relative to free atoms, and not to free molecules.", "An organic compound can lie far above the hull and still keep, since its bonds change only over high barriers.", "The groups are judged by their atoms' distances, and leave out bonds to metals.", "A label such as C1 counts that element's sites, in the structure's order.", "The formation energy is relative to graphite, H₂ molecules, O₂ molecules, N₂ molecules and orthorhombic S₈.", "Our list of phases has no other structure of this formula, so none was compared.", "In a crystal of molecules, the gap in r²SCAN+rVV10 was typically 35 to 45% narrower than by G₀W₀ in our tests."], "values": {"formation_energy_eV_per_atom": -0.097, "energy_above_hull_meV_per_atom": 331, "cohesive_energy_eV_per_atom": 4.92, "band_gap_eV": 3.66, "gap_is_direct": true, "least_direct_gap_eV": 3.66, "density_g_per_cm3": 1.51, "volume_Å3_per_atom": 10.47, "magnetic_order": "none", "covalent_groups_of_non_metals_per_formula_unit": {"C8H7NO2S": 1}, "dimensions_of_bonding": 0, "is_polar": false, "nearest_neighbours_Å": {"C–H": 1.08, "C–N": 1.16, "C–C": 1.38, "O–S": 1.43}, "neighbours": {"C1, C3, C4 and C6": "1 H at 1.08 to 1.09 Å and 2 C at 1.38 to 1.40 Å (C–C–C 118 to 121°)", "C2": "2 C at 1.40 Å (122° apart) and 1 S at 1.73 Å", "C5": "3 C (2 at 1.40 and 1 at 1.49 Å)", "C7": "3 H at 1.09 Å and 1 C at 1.49 Å", "C8": "1 N at 1.16 Å and 1 S at 1.77 Å (N–C–S 176°)", "H1, H2, H3, H4, H5, H6 and H7": "1 C at 1.08 to 1.09 Å", "O1 and O2": "1 S at 1.43 Å", "N": "1 C at 1.16 Å", "S": "2 O at 1.43 Å (122° apart) and 2 C at 1.73 and 1.77 Å"}, "lowest_mixture_of_other_formulas": [{"formula": "C", "share_of_atoms": 0.412}, {"formula": "H2O", "space_group": "R-3", "share_of_atoms": 0.21, "formation_energy_eV_per_atom": -1.067, "structure_is_from": "the Materials Project"}, {"formula": "(NH4)2CO3·H2O", "space_group": "Pnma", "share_of_atoms": 0.149, "formation_energy_eV_per_atom": -0.855, "structure_is_from": "OQMD"}, {"formula": "(NH4)2S5", "space_group": "P2_1/c", "share_of_atoms": 0.132, "formation_energy_eV_per_atom": -0.3, "structure_is_from": "the Materials Project"}, {"formula": "(NH4)2S", "space_group": "Fm-3m", "share_of_atoms": 0.097, "formation_energy_eV_per_atom": -0.377, "structure_is_from": "OQMD"}], "energy_above_that_mixture_meV_per_atom": 331}, "structure": {"cell": {"a": 6.315, "b": 15.277, "c": 8.261, "beta": 93.64}, "sites": [["C", "4e", 0.0151, 0.1492, 0.4032], ["C", "4e", 0.0481, 0.1951, 0.9037], ["C", "4e", 0.1307, 0.2229, 0.3682], ["C", "4e", 0.1448, 0.6857, 0.5242], ["C", "4e", 0.179, 0.6561, 0.0251], ["C", "4e", 0.2563, 0.7394, 0.989], ["C", "4e", 0.2999, 0.5759, 0.9855], ["C", "4e", 0.3377, 0.0837, 0.0448], ["H", "4e", 0.0746, 0.0851, 0.373], ["H", "4e", 0.204, 0.6212, 0.4963], ["H", "4e", 0.2808, 0.2176, 0.3125], ["H", "4e", 0.2535, 0.5205, 0.0583], ["H", "4e", 0.2715, 0.5593, 0.8572], ["H", "4e", 0.4058, 0.7449, 0.9318], ["H", "4e", 0.4698, 0.5861, 0.0065], ["O", "4e", 0.0598, 0.0283, 0.8307], ["O", "4e", 0.3527, 0.1258, 0.7492], ["N", "4e", 0.4397, 0.0739, 0.1646], ["S", "4e", 0.1934, 0.1033, 0.8579]], "relaxed_in": "r²SCAN+rVV10", "before_relaxation": {"source": "a measured one from the Crystallography Open Database", "space_group": "P2_1/c", "cell": {"a": 6.581, "b": 15.377, "c": 8.367, "beta": 93.49}, "sites": [["C", "4e", 0.0032, 0.1507, 0.4039], ["C", "4e", 0.0421, 0.1954, 0.9023], ["C", "4e", 0.1172, 0.2229, 0.3683], ["C", "4e", 0.1426, 0.6843, 0.528], ["C", "4e", 0.1825, 0.6591, 0.026], ["C", "4e", 0.2525, 0.742, 0.9919], ["C", "4e", 0.3038, 0.5801, 0.9856], ["C", "4e", 0.3263, 0.0857, 0.0387], ["H", "4e", 0.045, 0.0948, 0.379], ["H", "4e", 0.187, 0.6252, 0.505], ["H", "4e", 0.251, 0.215, 0.322], ["H", "4e", 0.27, 0.5331, 0.045], ["H", "4e", 0.27, 0.5627, 0.879], ["H", "4e", 0.377, 0.748, 0.946], ["H", "4e", 0.45, 0.5916, 0.008], ["O", "4e", 0.0607, 0.0302, 0.8291], ["O", "4e", 0.3344, 0.1285, 0.7465], ["N", "4e", 0.4228, 0.0755, 0.1538], ["S", "4e", 0.1852, 0.1051, 0.855]]}}, "measured": ["Measured at 120 K: a = 6.581 Å, b = 15.377 Å, c = 8.367 Å and β = 93.49° (Jay et al., Acta Crystallographica E, 2002; COD 2200832). The relaxed volume is 5.9% smaller. In the measured cell, the relaxed fractional coordinates put every atom but H within 0.15 Å of its measured place, and every H within 0.26 Å. A measured place of H is often rough, above all where it was found with X-rays, which hardly see H and put it too near the atom that it is bonded to. One C atom's nearest N in the measured crystal lies at 1.13 Å, and in the relaxed one those two lie 1.16 Å apart. Either the calculation or the measurement may be at fault, since published coordinates are often much less sure than the cell."], "notes_on_the_results": {"notes": ["DFT reaches this structure both by itself and after a learned potential has taken the relaxation's first steps. No distortion of lower symmetry was looked for, except any that an order of spins or orbitals brings, so the crystal may be unstable against one.", "Its volume ends 6% smaller than in the measured structure from which it began. The calculation leaves out thermal and zero-point expansion.", "The strongest bonds, judged by their lengths, form separate C₈H₇O₂NS groups, and the shortest contact between those is H–H at 2.45 Å. Between atoms other than H it is O–O at 3.07 Å.", "No moments survive from a start with parallel spins.", "The band gap is direct, at the zone-boundary point k = (0.5, 0, 0). Here k is in the reciprocal axes of the conventional cell."]}, "run_times": {"relaxation_and_ground_state": ["The learned potential PET-MAD, first guess at the structure, which DFT may not use (76 atoms): 70 s on 4 vCPUs (AMD EPYC).", "r²SCAN+rVV10 single point, 2 runs (76 atoms, 12 k-points, spin-polarised): 15 to 24 s each on 16 vCPUs.", "r²SCAN+rVV10 relaxation, 4 runs (76 atoms): from 8 s (12 k-points, 2 steps) to 44 s (12 k-points, 14 steps) on 16 vCPUs, summing to 1.8 min.", "r²SCAN+rVV10 single point with band energies, 3 runs (76 atoms, 12 k-points): from 11 s (bands at 17 k-points) to 25 s (bands at 46 k-points) on 16 vCPUs, summing to 58 s.", "Together these used 60 vCPU-minutes."]}}